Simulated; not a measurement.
{"material": "Fm-3m MgO(100) on Fm-3m NbN(100), which rearranged", "what": "A dielectric film's permittivity, and the inverse capacitance of its ideal interface, calculated in r²SCAN+rVV10", "check_against_measurements": "The interface capacitance from this method failed its check against measurements, so it is only an ideal, abrupt interface's and shouldn't be taken for a real device's. On six measured capacitors it did worse than guessing, being about 60 m²/F too low for two of amorphous Al₂O₃, for which sapphire stood in, and from 7 too low to 9 too high for the others. The permittivities were far better than guessing, but also missed the bars that were set beforehand: the static one through a few crystals with soft modes, and the electronic one narrowly.", "cell": {"method": "Both lattices are from r²SCAN+rVV10 in VASP, and the electrode is strained to fit the film. This is the pair's smallest fit, whose faces needn't be those that would grow. The learned potential PET-MAD, with D3's dispersion, relaxed 32 placings and chose the endings and how the two lie. r²SCAN+rVV10 in our DFT code then relaxed the stack to 0.01 eV/Å, within any symmetry that it nearly had, and with the electrode's last 3 Å held where that potential left it. The DFT runs have no spin. It wasn't searched for unstable modes, and nothing tests whether the two would react.", "film": {"bulk_lattice_lengths_A": [4.185, 4.185, 4.185], "atoms": 22, "thickness_between_outer_atoms_A": 21.0, "plane_at_the_interface_before_relaxing": "1 Mg and 1 O"}, "electrode": {"bulk_lattice_lengths_A": [4.404, 4.404, 4.404], "atoms": 10, "thickness_between_outer_atoms_A": 9.8, "plane_at_the_interface_before_relaxing": "1 Nb and 1 N", "strain_in_the_plane": "−5.0% and −5.0%"}, "shortest_distance_across": "2.14 Å, from the electrode's N to the film's Mg"}, "warnings": ["Some of these results are doubtful; see the notes after them."], "with_frozen_ions": {"method": "r²SCAN+rVV10, with electrons and then holes drawn in by a charged sheet over the film. The ions are frozen.", "program": "our DFT code", "no_value": "The gate changed the filling of the film's own levels by more than our limit, which is 2% of the added carriers, with both electrons and holes. That says nothing of a real stack's leakage, since this functional's gaps are too narrow and the levels may belong to the film's cut faces."}, "bulk_crystal": {"method": "The dielectric response of the film's bulk crystal in r²SCAN+rVV10, along the film's normal, at 0 K and in a fixed cell", "program": "our DFT code", "known_error": "Against measurements, the electronic value was 5% too high on average (41 crystals). The static one was a median of 5% off (43), but up to 60% too high where a mode is soft, and over three times too high in rutile.", "pressure_at_this_lattice_GPa": 1.3, "static_permittivity": 9.38, "electronic_permittivity": 3.01}, "structure": {"about": "As relaxed above. The first 22 atoms are the film's.", "cell_in_the_plane_A": [[2.959, 0.0], [0.0, 2.959]], "symbols": "Mg O Mg O Mg O Mg O Mg O Mg O Mg O Mg O Mg O Mg O Mg O Nb N Nb N Nb N Nb N Nb N", "positions_A": "2.96 2.96 38.92; 1.48 1.48 38.95; 1.48 1.48 36.84; 2.96 2.96 36.83; 2.96 2.96 34.73; 1.48 1.48 34.73; 1.48 1.48 32.63; 0.00 0.00 32.63; 2.96 2.96 30.53; 1.48 1.48 30.53; 1.48 1.48 28.43; 0.00 2.96 28.43; 0.00 0.00 26.33; 1.48 1.48 26.33; 1.48 1.48 24.23; 2.96 0.00 24.23; 0.00 0.00 22.13; 1.48 1.48 22.13; 1.48 1.48 20.03; 0.00 2.96 20.03; 0.00 2.96 17.93; 1.48 1.48 17.92; 1.48 1.48 6.34; 0.00 2.96 6.00; 0.00 2.96 8.27; 1.48 1.48 8.55; 1.48 1.48 11.11; 0.00 2.96 10.51; 2.96 2.96 13.52; 1.48 1.48 13.27; 1.48 1.48 15.52; 0.00 2.96 15.79"}, "notes_on_the_results": {"warnings": ["The electrode's bonds have changed by 0.17 Å rms since it was joined, so it may no longer have the named structure."]}, "run_times": ["structure search with the learned potential PET-MAD and D3 (32 atoms): 94 s on 16 vCPUs (AMD EPYC).", "r²SCAN+rVV10 relaxation of the stack in our DFT code (32 atoms): 33 s on 16 vCPUs (AMD EPYC).", "r²SCAN+rVV10 gating of the stack in our DFT code, with no result, 2 runs: 45 to 52 s each on 16 vCPUs (AMD EPYC).", "r²SCAN+rVV10 dielectric response of the bulk crystal in our DFT code (2 atoms): 12 s on 16 vCPUs (AMD EPYC)."]}